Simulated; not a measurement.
{"material": "amorphous SiO₂/largely crystalline HfO₂ with an oxide layer of 75% Al and 25% Ba", "family": "dipole layers between amorphous silica and largely crystalline hafnia", "design": {"dopant": "Ba", "codopant": "Al", "share": 75}, "added_cations_1e14_per_cm2": {"Al": 5.44, "Ba": 1.81}, "method": "Learned potentials made this structure. NEP89 quenched the two films, and PET-MAD relaxed them, and then, with every mass set to 25 u, melted the middle of the stack at 5000 K, held it at 3200 K for 4.5 ps, cooled it to 1400 K in 9 ps and then to 100 K, and relaxed it. r²SCAN at 500 eV (PAW, Γ point, dipole correction) then relaxed it for up to 12 steps, towards 0.12 eV/Å. Atoms tagged 0 stayed where the potentials put them, and those tagged 2 moved as one body. The undoped stacks' and crystalline oxides' values were calculated beforehand in the DFT code, with the same PAW files. A threshold shift is the vacuum step of a blank, which is the same stack with a layer of HfO₂, less this stack's.", "check_against_measurements": "This method missed its check: for six elements, differences between mean shifts were 0.32 V off, where 0.25 was allowed and predicting no change gives 0.44. That supports a large change's direction, and not its size. The other quantities are unchecked. Measured with Al alone, in other stacks: +40 mV for each 10¹⁴/cm² (Suarez-Segovia et al., IEEE Electron Device Letters), and +0.12 V for 0.56 nm of its oxide (Zheng et al., IEEE Transactions on Electron Devices, 2022). No measured shift was compared for Ba.", "limits": "There is no silicon channel, gate metal or fixed charge, and the layer was put at the interface by hand. The potentials have no explicit long-range electrostatics. PET-MAD's energies favour large dipoles more than r²SCAN's do, so it probably exaggerates differences between layers. The slab's free faces can set its gap. The melt's height is fixed by an assumed volume for each oxide, which the added thickness mostly repeats.", "note": "This is one small glass. Its step scatters from glass to glass by 0.6 to 1.2 V, depending on the layer, so only the mean of many is a prediction. A state's shares are as the DFT code divides it among the atoms, and another division would give other shares.", "zero_of_the_shifts": "The blank only adds HfO₂ to HfO₂, which should shift nothing, yet its vacuum step lies 0.26 ± 0.05 V from that of the stack with no layer, for an unknown cause. So the zero of these shifts is unsure by about that much, and those from the blank were mostly more negative than the measured ones.", "threshold_shift_of_all_cells_V": {"mean": -0.43, "standard_error": 0.08, "cells": 127, "mean_from_the_stack_with_no_layer": -0.165}, "r2SCAN": {"vacuum_step_hafnia_less_silica_eV": -0.877, "slab_gap_eV": 4.362, "highest_filled_state_shares": {"O": 0.94, "Si": 0.01, "Hf": 0.03, "Ba": 0.0, "Al": 0.01}, "lowest_empty_state_shares": {"O": 0.41, "Si": 0.0, "Hf": 0.59, "Ba": 0.0, "Al": 0.0}, "threshold_shift_V": -0.767, "largest_force_left_eV_per_angstrom": 0.066, "dopants": {"Al": {"effective_coordination_number": 3.97, "oxygen_bond_angstrom": 1.761, "share_of_its_oxygens_on_Si": 0.3, "share_of_its_oxygens_on_Hf": 0.8}, "Ba": {"effective_coordination_number": 4.76, "oxygen_bond_angstrom": 2.647, "share_of_its_oxygens_on_Si": 0.3, "share_of_its_oxygens_on_Hf": 0.7}}, "Si_O_Si_bridges": 44, "oxygens_on_one_Si": 8, "O_O_bonds": 0}, "structure_from_the_learned_potentials": {"cell_angstrom": [10.5, 10.5, 29.0], "elements": "O O O O O O Si Si Si O O O Si O Si Si Si Si O O O O O Si O O O Si O O Si O O O Si O O O Si O O Si O O O O O Si Si O Si O O O O O Si O O Si O Si O Si Si Si O O Si O O O O Hf Hf O Hf Hf O O Hf O O O Hf O O O O O O O Hf O Hf O O O O O Hf Hf O O O Hf Hf Hf O Hf O Hf O O O Hf O Hf O O O O O Hf O O O O O Hf O O Hf O Hf O O O Hf O O Hf Hf O Ba O O O O Al O Al O O Al Ba Al O Al O O Al O", "tags": "1100110000001101000110000111010110110110110000010000101110000101010101111222211212222121212221212122212221121111211212122121111222121111111122121111111111111111111", "positions_angstrom": [[0.902, 6.583, 11.572], [3.405, 5.322, 10.739], [2.245, 6.961, 6.073], [9.739, 0.756, 5.286], [0.369, 1.264, 11.172], [6.454, 10.405, 10.657], [4.377, 3.445, 6.854], [8.325, 4.834, 6.635], [2.793, 5.748, 7.001], [3.972, 4.904, 6.222], [1.731, 2.239, 8.925], [9.006, 8.667, 5.614], [4.93, 0.64, 14.432], [3.791, 7.942, 10.253], [6.05, 4.673, 8.863], [7.05, 0.604, 12.015], [5.438, 9.182, 6.691], [8.047, 7.608, 6.411], [8.058, 1.578, 7.057], [2.518, 2.852, 11.418], [1.43, 7.312, 13.972], [2.16, 9.079, 7.824], [0.265, 2.458, 6.863], [9.608, 6.411, 8.646], [4.755, 3.789, 8.415], [6.835, 4.045, 10.131], [8.252, 6.13, 15.23], [10.28, 0.222, 12.356], [3.973, 8.956, 6.015], [6.9, 4.527, 12.971], [6.451, 1.424, 6.935], [7.092, 2.2, 11.814], [2.814, 4.777, 13.276], [10.213, 9.863, 7.494], [10.332, 5.348, 11.258], [0.425, 3.988, 10.529], [1.187, 9.284, 5.416], [5.574, 6.104, 9.465], [3.343, 4.173, 11.886], [9.506, 5.06, 7.747], [9.345, 6.045, 10.168], [1.205, 7.937, 12.468], [5.422, 9.258, 8.334], [1.712, 4.614, 7.473], [3.032, 2.526, 6.741], [6.487, 8.022, 6.284], [5.645, 2.652, 6.223], [4.019, 6.454, 9.75], [9.346, 2.083, 6.197], [3.34, 6.514, 8.314], [2.411, 8.58, 6.288], [6.914, 4.845, 7.482], [6.026, 0.296, 13.247], [8.411, 7.38, 8.02], [1.241, 9.378, 9.933], [8.621, 0.239, 12.328], [1.213, 2.541, 10.497], [0.404, 7.352, 8.417], [8.251, 6.157, 5.698], [1.647, 2.975, 7.495], [6.047, 0.08, 6.131], [2.836, 9.232, 10.484], [5.942, 1.275, 8.468], [6.482, 3.666, 11.649], [10.173, 9.781, 5.872], [5.397, 10.494, 9.405], [8.738, 3.546, 5.713], [3.858, 10.468, 10.066], [0.667, 8.96, 8.437], [4.748, 2.291, 14.602], [10.465, 9.039, 12.413], [2.46, 8.891, 12.045], [3.814, 4.253, 18.012], [2.067, 4.482, 22.181], [9.064, 4.475, 22.187], [0.315, 0.34, 21.89], [0.32, 7.065, 23.283], [7.153, 8.317, 19.658], [5.541, 9.574, 20.138], [7.318, 5.59, 21.902], [9.035, 0.194, 18.259], [7.318, 0.341, 21.896], [5.57, 5.921, 23.714], [0.3, 3.062, 21.698], [3.816, 1.812, 23.282], [2.019, 4.299, 20.025], [2.065, 0.672, 23.699], [10.305, 9.029, 17.89], [5.564, 3.11, 23.667], [9.451, 3.078, 15.857], [2.075, 8.365, 23.646], [3.834, 8.314, 21.694], [0.311, 1.813, 23.281], [2.407, 5.146, 16.114], [3.825, 7.067, 23.282], [0.313, 4.809, 14.823], [9.071, 8.362, 23.659], [0.748, 3.696, 17.81], [2.071, 5.925, 23.705], [2.059, 3.112, 23.648], [5.57, 9.727, 22.178], [0.2, 8.013, 19.47], [9.067, 0.667, 23.707], [3.82, 0.341, 21.888], [5.575, 8.363, 23.657], [7.289, 3.081, 19.419], [5.606, 0.393, 17.822], [5.57, 4.476, 22.19], [3.971, 9.593, 18.05], [3.985, 2.927, 19.573], [1.95, 9.467, 19.858], [3.67, 3.382, 16.148], [5.562, 0.667, 23.705], [5.597, 1.72, 19.432], [5.047, 4.62, 15.358], [7.314, 1.813, 23.289], [8.921, 1.782, 19.616], [9.066, 9.726, 22.18], [7.194, 9.546, 18.059], [9.073, 5.92, 23.711], [3.824, 3.062, 21.701], [9.066, 9.473, 20.055], [3.822, 5.589, 21.897], [2.209, 0.283, 18.121], [9.518, 4.912, 12.536], [5.605, 4.16, 20.113], [2.28, 1.763, 19.667], [9.058, 3.11, 23.665], [7.312, 3.06, 21.704], [2.068, 9.731, 22.174], [0.12, 6.189, 18.319], [0.317, 5.588, 21.896], [3.908, 8.312, 19.586], [8.873, 0.364, 16.234], [0.371, 2.668, 19.586], [9.267, 4.226, 20.061], [5.539, 7.214, 19.094], [2.352, 7.082, 19.106], [1.998, 5.308, 18.261], [7.69, 4.621, 18.114], [0.314, 8.312, 21.696], [7.323, 7.067, 23.289], [8.784, 4.534, 14.357], [7.324, 8.311, 21.699], [9.972, 8.716, 15.362], [0.35, 1.097, 18.273], [1.69, 10.336, 16.269], [7.251, 1.833, 17.598], [8.682, 7.011, 19.513], [1.807, 5.622, 14.434], [1.933, 2.493, 15.441], [0.594, 3.522, 16.031], [3.42, 0.218, 14.136], [4.88, 3.59, 12.066], [5.863, 3.62, 14.193], [6.225, 6.311, 16.724], [1.893, 0.765, 14.806], [7.334, 2.918, 14.808], [8.138, 1.942, 16.034], [0.465, 0.647, 13.756], [3.813, 1.709, 17.496], [9.066, 5.45, 18.819], [5.589, 0.152, 15.834]]}, "structure_after_r2SCAN": {"cell_angstrom": [10.5, 10.5, 29.0], "elements": "O O O O O O Si Si Si O O O Si O Si Si Si Si O O O O O Si O O O Si O O Si O O O Si O O O Si O O Si O O O O O Si Si O Si O O O O O Si O O Si O Si O Si Si Si O O Si O O O O Hf Hf O Hf Hf O O Hf O O O Hf O O O O O O O Hf O Hf O O O O O Hf Hf O O O Hf Hf Hf O Hf O Hf O O O Hf O Hf O O O O O Hf O O O O O Hf O O Hf O Hf O O O Hf O O Hf Hf O Ba O O O O Al O Al O O Al Ba Al O Al O O Al O", "tags": "1100110000001101000110000111010110110110110000010000101110000101010101111222211212222121212221212122212221121111211212122121111222121111111122121111111111111111111", "positions_angstrom": [[0.953, 6.7, 11.482], [3.404, 5.349, 10.709], [2.245, 6.961, 6.073], [9.739, 0.756, 5.286], [0.396, 1.351, 11.131], [6.482, 10.412, 10.636], [4.377, 3.445, 6.854], [8.325, 4.834, 6.635], [2.793, 5.748, 7.001], [3.972, 4.904, 6.222], [1.731, 2.239, 8.925], [9.006, 8.667, 5.614], [4.995, 0.79, 14.377], [3.795, 7.971, 10.234], [6.05, 4.673, 8.863], [7.086, 0.652, 11.973], [5.438, 9.182, 6.691], [8.047, 7.608, 6.411], [8.058, 1.578, 7.057], [2.604, 2.87, 11.389], [1.461, 7.422, 13.894], [2.16, 9.079, 7.824], [0.265, 2.458, 6.863], [9.608, 6.411, 8.646], [4.755, 3.789, 8.415], [6.913, 4.051, 10.059], [8.313, 6.285, 15.122], [10.315, 0.309, 12.31], [3.973, 8.956, 6.015], [7.032, 4.631, 12.847], [6.451, 1.424, 6.935], [7.092, 2.24, 11.747], [2.832, 4.828, 13.23], [10.213, 9.863, 7.494], [10.429, 5.418, 11.22], [0.551, 4.079, 10.484], [1.187, 9.284, 5.416], [5.58, 6.103, 9.471], [3.392, 4.214, 11.862], [9.506, 5.06, 7.747], [9.361, 6.058, 10.17], [1.232, 8.038, 12.403], [5.422, 9.258, 8.334], [1.712, 4.614, 7.473], [3.032, 2.526, 6.741], [6.487, 8.022, 6.284], [5.645, 2.652, 6.223], [4.028, 6.479, 9.742], [9.346, 2.083, 6.197], [3.34, 6.514, 8.314], [2.411, 8.58, 6.288], [6.914, 4.845, 7.482], [6.087, 0.357, 13.213], [8.411, 7.38, 8.02], [1.247, 9.412, 9.916], [8.662, 0.321, 12.27], [1.273, 2.6, 10.487], [0.404, 7.352, 8.417], [8.251, 6.157, 5.698], [1.647, 2.975, 7.495], [6.047, 0.08, 6.131], [2.853, 9.274, 10.451], [5.942, 1.275, 8.468], [6.563, 3.732, 11.586], [10.173, 9.781, 5.872], [5.414, 10.5, 9.399], [8.738, 3.546, 5.713], [3.873, 10.504, 10.035], [0.667, 8.96, 8.437], [4.811, 2.441, 14.486], [10.492, 9.13, 12.356], [2.497, 8.992, 12.017], [3.937, 4.521, 17.833], [2.189, 4.786, 21.986], [9.186, 4.78, 21.992], [0.438, 0.645, 21.695], [0.443, 7.37, 23.088], [7.271, 8.558, 19.477], [5.662, 9.877, 19.908], [7.44, 5.895, 21.708], [9.161, 0.456, 18.114], [7.44, 0.646, 21.702], [5.692, 6.226, 23.519], [0.422, 3.367, 21.504], [3.939, 2.117, 23.088], [2.151, 4.593, 19.836], [2.188, 0.977, 23.505], [10.459, 9.304, 17.76], [5.686, 3.414, 23.472], [9.503, 3.18, 15.753], [2.198, 8.67, 23.451], [3.956, 8.619, 21.499], [0.434, 2.118, 23.087], [2.567, 5.41, 15.967], [3.947, 7.372, 23.087], [0.372, 4.96, 14.819], [9.193, 8.667, 23.465], [0.854, 3.965, 17.652], [2.193, 6.23, 23.511], [2.181, 3.416, 23.454], [5.693, 10.032, 21.983], [0.323, 8.256, 19.304], [9.189, 0.972, 23.512], [3.942, 0.646, 21.693], [5.697, 8.668, 23.462], [7.404, 3.343, 19.249], [5.715, 0.596, 17.784], [5.692, 4.781, 21.995], [4.053, 9.836, 17.888], [4.088, 3.21, 19.397], [2.076, 9.744, 19.709], [3.745, 3.602, 16.0], [5.684, 0.972, 23.51], [5.706, 2.007, 19.299], [5.16, 4.784, 15.202], [7.437, 2.118, 23.094], [9.046, 2.049, 19.475], [9.188, 10.031, 21.985], [7.33, 9.769, 17.889], [9.196, 6.224, 23.516], [3.947, 3.367, 21.506], [9.171, 9.741, 19.877], [3.944, 5.894, 21.703], [2.307, 0.538, 17.982], [9.68, 4.946, 12.515], [5.724, 4.452, 19.914], [2.372, 2.038, 19.518], [9.18, 3.415, 23.47], [7.435, 3.365, 21.509], [2.191, 10.036, 21.979], [0.234, 6.461, 18.113], [0.439, 5.892, 21.702], [4.01, 8.562, 19.413], [8.95, 0.503, 16.074], [0.481, 2.94, 19.421], [9.391, 4.52, 19.866], [5.637, 7.479, 18.94], [2.451, 7.358, 18.91], [2.111, 5.582, 18.063], [7.808, 4.857, 17.915], [0.437, 8.617, 21.502], [7.445, 7.372, 23.094], [8.854, 4.664, 14.308], [7.446, 8.616, 21.504], [10.01, 8.825, 15.297], [0.456, 1.401, 18.061], [1.787, 10.495, 16.158], [7.379, 2.015, 17.48], [8.793, 7.267, 19.294], [1.848, 5.752, 14.353], [2.004, 2.651, 15.33], [0.633, 3.611, 15.936], [3.496, 0.357, 14.043], [4.962, 3.722, 12.042], [5.938, 3.75, 14.062], [6.251, 6.504, 16.579], [1.973, 0.911, 14.708], [7.398, 3.032, 14.672], [8.186, 2.051, 15.88], [0.532, 0.742, 13.684], [3.917, 1.963, 17.38], [9.183, 5.71, 18.596], [5.67, 0.354, 15.777]]}, "run_times": ["melt and quench of 2 cells with the learned potential PET-MAD, 64 runs (163 atoms): 2,420 to 5,878 s each on 4 vCPUs (AMD EPYC, Intel Xeon).", "r²SCAN relaxation, 127 runs (163 atoms): 106 to 1,000 s each on 16 vCPUs (AMD EPYC, Intel Xeon).", "HSE06 single point, 4 runs (163 atoms): 404 to 1,352 s each on 16 vCPUs (AMD EPYC, Intel Xeon)."]}